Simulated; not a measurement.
{"formula": "In2GaTiBr6", "space_group": "P-1", "property": "refractive index and optical absorption", "method": {"name": "r²SCAN+U+rVV10 by independent particles, moved to HSE06's gap, without excitons, local fields, phonons or spin–orbit coupling", "program": "dft", "known_error": "We have no test on magnets, and in our tests on 54 other crystals with direct gaps over 1.2 eV, it missed the refractive index measured below the gap by 3% on average."}, "notes": ["In a magnet one shift for all transitions is crude, and those within an ion's own shell, which colour many such crystals, are missing.", "Spin–orbit coupling, which is left out, may change the gap and this spectrum.", "HSE06 can hold up moments and open a false gap in a compound that is really a metal, as many with one d electron or a mixed valence are.", "The onsets share the error of HSE06's gap. In our tests on 44 magnetic insulators of 3d metals, HSE06 missed the measured gap, mostly an edge of absorption, by 0.7 eV on average, and was usually too wide.", "Coordinates of k are in the reciprocal axes of the conventional cell.", "The remaining notes are on the crystal's structure and ground state.", "In our tests on five chlorides and bromides, the gap in r²SCAN with a U was up to 1.5 eV too narrow.", "r²SCAN+U+rVV10 can choose the wrong magnetic order, or give one to a crystal that really has none.", "A U can give moments to a compound with one d electron that really has none, as it does the metal SrVO₃, and VO₂, whose ions really pair.", "With a U, an order of the d orbitals can distort a crystal far more than it really does."], "caution": "The crystal's structure or ground state is in some doubt; see the notes after the results.", "values": {"refractive_index_at_long_wavelengths": 2.24, "electronic_permittivity": 5.03, "refractive_index_at_589_nm": 2.42, "refractive_index_at_589_nm_by_polarisation": {"at 25° from a": 2.36, "at 53° from b": 2.43, "at 52° from b": 2.49}, "birefringence_at_long_wavelengths": 0.083, "birefringence_at_589_nm": 0.133, "abbe_number": null, "onset_of_direct_absorption_at_1_per_μm_eV": 2.34, "onset_above_band_gap_eV": 0.27, "onset_of_direct_absorption_at_10_per_μm_eV": 3.17, "direct_absorption_at_589_nm_per_μm": 0, "efficiency_of_an_ideal_solar_cell_0.5_μm_thick_by_direct_absorption_percent": 13.3}, "structure": {"cell": {"a": 7.254, "b": 7.255, "c": 7.324, "alpha": 66.93, "beta": 66.82, "gamma": 67.29}, "sites": [["In", "2i", 0.2512, 0.2705, 0.255], ["Ga", "1a", 0, 0, 0], ["Ti", "1h", 0.5, 0.5, 0.5], ["Br", "2i", 0.1774, 0.6947, 0.3553], ["Br", "2i", 0.2962, 0.6434, 0.8206], ["Br", "2i", 0.3608, 0.179, 0.6962]], "relaxed_in": "r²SCAN+U+rVV10 (U = 1.4 eV on Ti)", "starting_structure": "a calculated one from the Alexandria database"}, "ground_state": {"method": "r²SCAN+U+rVV10", "program": "dft", "energy_above_hull_meV_per_atom": 67, "magnetic_order": "ferromagnetic", "kind_of_order_is_decided_in_this_method": false}, "notes_on_the_results": {"notes": ["Every transition is moved up by 0.75 eV, which makes the least direct gap 2.20 eV, as in HSE06. The band gap in HSE06 is 2.07 eV, and without phonons nothing is absorbed between the two.", "The transition across r²SCAN+U+rVV10's least direct gap, at the zone-boundary point k = (0.5, 0.5, 0.5), is forbidden or nearly so: its Kane energy 2|p|²/m is under 0.01 eV. The first transition at that point whose mean Kane energy is 1 eV or more lies 1.45 eV higher.", "Some polarisation reaches 1 per μm at 2.25 eV, and at 2.50 eV all of them do, a spread of 0.25 eV. The first polarisation lies nearly perpendicular to the ab plane and the last at 17° from a, 71° apart.", "Up to 9 eV, the mean ε₂, smoothed by 0.1 eV, has a peak of 8.5 at 6.0 eV.", "The mean index rises by 0.1424 from 656 to 486 nm, for an Abbe number of 10.0, which doesn't count, since the crystal absorbs at or near those wavelengths.", "Sunlight (AM1.5G) offers 13.1 mA/cm² above the band gap of 2.07 eV, of which a film 500 nm thick on a mirror, with no reflection at its front, absorbs 8.3 by direct transitions. With only the radiative loss of a perfect absorber with that gap, a film's efficiency would be 13.3%.", "The remaining notes are on the crystal's structure and ground state.", "The crystal's relaxation moved far from the starting structure.", "The crystal's relaxation began in space group R3 with 10 atoms in the primitive cell, and didn't keep that symmetry.", "The magnetic order is undecided, since the lowest states are too close to rank with confidence. The spins lie 7.3 Å or more apart and hardly couple, so they would be paramagnetic at all but the lowest temperatures.", "The gap depends on the order: in r²SCAN+U+rVV10 and on the same k-points, another state, with opposed spins and no net moment, has a gap that is 0.15 eV wider."]}, "run_times": {"this_property": ["HSE06 single point with band energies (10 atoms, 3×3×3 k-mesh, bands at 8 k-points, spin-polarised): 37 s on 16 vCPUs (AMD EPYC).", "r²SCAN+U+rVV10 single point with independent-particle optics (10 atoms, 144 k-points, 107 bands, k·p interpolation between the k-points, spin-polarised): 3.7 min on 16 vCPUs (Intel Xeon).", "r²SCAN+U+rVV10 single point with independent-particle optics (10 atoms, 144 k-points, 1 k-point for the optics, 22 empty bands, spin-polarised): 2.6 min on 16 vCPUs (Intel Xeon).", "Together these used 1.8 vCPU-hours."]}}